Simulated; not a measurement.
{"formula": "Na3Er3ThTe8", "space_group": "R-3m", "property": "band gap", "method": {"name": "HSE06, without phonons or spin–orbit coupling, but for the values that name the coupling", "program": "our DFT code", "known_error": "In our tests on six semiconductors with 4f electrons in the core, HSE06's gap was narrower than the measured one, mostly an edge of absorption, by 0.35 eV on average and by up to 0.6."}, "notes": ["Real 4f levels can lie within the gap, and absorb light below it.", "The remaining notes are on the crystal's structure and ground state.", "Er is calculated as trivalent, with its 4f electrons held in the core, so their moment and levels are left out. Its PAW file is pslibrary's, regenerated with an added f projector that was set by agreement with VASP.", "The ground state's values with spin–orbit coupling are our DFT code's without it, plus the changes that VASP finds in r²SCAN, since our DFT code can't add it with our PAW files that hold 4f electrons in the core."], "caution": "The crystal's structure or ground state is in some doubt; see the notes after the results.", "structure": {"cell": {"a": 8.749, "c": 22.19}, "sites": [["Na", "9d", 0.5, 0, 0.5], ["Er", "9e", 0.5, 0, 0], ["Th", "3a", 0, 0, 0], ["Te", "6c", 0, 0, 0.2556], ["Te", "18h", 0.1618, 0.8382, 0.5873]], "relaxed_in": "r²SCAN+rVV10", "starting_structure": "a calculated one from the Alexandria database"}, "values": {"band_gap_eV": 1.77, "gap_type": "direct", "valence_top_at": "Γ", "conduction_bottom_at": "Γ", "least_direct_gap_eV": 1.77, "band_gap_with_spin_orbit_eV": 1.46, "least_direct_gap_with_spin_orbit_eV": 1.46}, "ground_state": {"method": "r²SCAN+rVV10", "program": "our DFT code", "energy_above_hull_meV_per_atom": 19, "band_gap_eV": 1.5, "band_gap_with_spin_orbit_eV": 1.19, "magnetic_order_without_4f_moments": "none"}, "notes_on_the_results": {"notes": ["The gap with spin–orbit coupling is HSE06's, less the 0.31 eV that the coupling takes from the gap in VASP's r²SCAN on this structure. That is only an estimate, and may be too wide, since VASP's band edges weren't searched for. The least direct gap with it is estimated in the same way. The coupling can't be added in our DFT code, since our PAW files with 4f electrons in the core are only scalar-relativistic.", "The remaining notes are on the crystal's structure and ground state.", "The ground state's band edges weren't searched for again with spin–orbit coupling, so its gap with that may be too wide."]}, "run_times": {"this_property": ["Our DFT code, HSE06 single point with band energies (15 atoms, 3×3×3 k-mesh, bands at 3 k-points): 2.6 min on 16 vCPUs (AMD EPYC)."]}}